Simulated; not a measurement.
{"title": "Selective deposition: binding and first reactions of SnCl₄ [tin tetrachloride] on methylated amorphous SiO₂ (a model of SiOCH), with 2.8 Si–CH₃ and 1.4 OH per nm²", "notation": "A star marks what is bound to the surface.", "series": [{"series": "Selective deposition: SnCl₄ [tin tetrachloride] on each surface", "what_changes": "the surface"}, {"series": "Selective deposition: each precursor on methylated amorphous SiO₂ (a model of SiOCH), with 2.8 Si–CH₃ and 1.4 OH per nm²", "what_changes": "the precursor"}], "method": {"slab": "The slab was cut from a glass that the learned potential PET-MAD-S 1.6 quenched from the melt, and that r²SCAN+rVV10 relaxed to zero stress. Its lower part is held, and the cut bonds there are capped with H or OH. That potential chose which silanols to condense, and CH₃ then took the place of four of the six OH that were left. One OH lies in the open, and the other is sheltered, on a Si that also bears a CH₃. r²SCAN+rVV10 relaxed that, and found none of a learned potential's annealed forms lower. For this record DFT relaxed all but the 34 held atoms of the slab's 109 (Si₂₉C₄H₂₀O₅₆), in a periodic cell of 12.05 by 12.04 Å at 91° (1.45 nm²) that is 30 Å high.", "dft": "Plane-wave PAW DFT, with a cutoff of 540 eV (around which the plane waves fade out), the Γ point alone, Gaussian smearing of 0.01 eV and a dipole correction. Each gas is one molecule in a box, at the same cutoff. Structures were converged on r²SCAN+rVV10's own forces, to 0.03 eV/Å unless a doubt says otherwise, by our optimiser, in which a learned potential only chooses the next point. Each energy is then a single point with a search for lower electronic states, magnetic ones included. The values in HSE06-D3(BJ), optB88-vdW, rev-vdW-DF2 and ωB97M-V are such single points on r²SCAN+rVV10's structures, and not those methods' own minima or saddles.", "search_for_poses": "Poses of the whole molecule were proposed by the learned potential PET-MAD-S 1.6.0 and another learned potential, from 208 starts and by brief heating. DFT relaxed 7 of the lowest. The bound state is the lowest that stayed whole, of those and of the reactions' own starts, and a lower one may exist.", "search_for_reactions": "The sorts of reaction were chosen by rule, from the molecule's groups and the face's sites. Each was searched with the potential PET-MAD (PET-MAD-S 1.6, learned from r²SCAN without spin), with D3(BJ) added, from many docked starts at a few sites of each kind and from the lowest poses, by climbing from half-made bonds and by driving them. A second search with a learned potential proposed further paths. DFT followed the likeliest paths of the likeliest sorts, going by their tops and by how firmly their products are held. A product is its own path's, and a lower one may lie at another site. A saddle has a negative curvature in DFT, and was followed down on both sides. No barrier was searched for between the gas, the bound state and a path's own start. A lower path, or another reaction altogether, may exist.", "warnings": "The optimiser's points go through the program's interface for dynamics, which can warn of a trajectory's energy whenever the search jumps to an unrelated structure. A real change of electronic state at a given structure shows against its single point, and is then listed as a doubt.", "states": "All of these are r²SCAN+rVV10's, unless a key names another method. An atom's number is its place in the cell, and a bonded neighbour is any atom within about 1.3 times the sum of the covalent radii, which at a saddle can be a mere contact. Energies count from the surface before the step, with any arriving gas far away. An imaginary wavenumber is from DFT's curvature along a direction that the optimiser's model gave, so its size is a lower limit. A slab's gap and edges are those of the whole thin slab at its k-points, surface states and underside included, so they aren't the material's own. Where a molecule has no bound empty level, its LUMO is a state of its box. The dipole is the whole cell's, and is positive where its positive end is on top. Lists of vibrations hold the other atoms still, and so can give a smaller imaginary one. Positions are those of the molecule and the atoms that hold it, with the vacuum along +z."}, "known_errors": ["This method's transition states missed our check against measurements: r²SCAN+rVV10 put 18 of 19, mostly of small molecules on silicon and metals, lower against the gas than experiments do, and was off by 0.38 eV on average (76% of their mean size, or 3.7 decades in a rate at 250 °C), and rev-vdW-DF2 by 0.30 eV (59%). A second check judged r²SCAN+rVV10's mean errors by pass marks that we fixed beforehand. Its measurements are mostly of small molecules, and its desorptions mostly of weakly bound ones, near 200 K. The 55 free-energy barriers to desorption from metals were 22% off, mostly too high, which passes, but is no better than guessing one value for all (rev-vdW-DF2 was 30% off, mostly too low, and misses). Without Au and Ag r²SCAN+rVV10's error is 32%, which would miss. The 31 on bare oxides and graphite were 18% off, which passes (rev-vdW-DF2 was 29% off, and misses). The 20 prefactors of desorption were 1.5 decades off, mostly too high, which only just passes, but is no better than guessing one value for all. The 16 free-energy barriers to a first reaction on metals were 26% off, mostly too low, which misses (rev-vdW-DF2 was 26% off, mostly too low, and misses). The 14 free-energy barriers to a layer's decomposition on metals were 51% off, mostly too high, which misses, and is no better than guessing one value for all (rev-vdW-DF2 was 50% off, and misses). The worst was four times too high, in a perfect layer that left its fragments no free site, and 3 more layers gave no value. The 10 chances that a precursor reacts at a collision were 4.2 decades off, too high in 8, which misses, and is no better than guessing one value for all (rev-vdW-DF2 was 4.0 decades off, too high in 8, and misses). About half of those references are our estimates from the dose that saturates a face, whereas the calculation is for its best site. The 12 chances that H₂ or CH₄ reacts at a collision with a metal were 1.6 decades off, too high in 12, which passes (rev-vdW-DF2 was 1.0 decades off, too high in 10, and passes). The 43 full layers' densities were 27% off, which misses. On metals the outcome was right for 42 of 43 molecules that react on heating, and 18 of 27 that leave whole, which misses. Another 5 of its slowest cases hadn't ended. No rate was checked for a precursor of Mo, Ru or Hf, on a native oxide, or for any precursor on a layer.", "In r²SCAN+rVV10, 39 bound states moved by 0.02 eV on average (1% of the binding), and by 0.2 eV at most. The tops of 34 fastest reactions moved by 0.11 eV (11% of the barrier): four were lower by 0.1 to 0.5 eV, and three were higher, the worst by 0.8 and 1.2 eV. Once a slower reaction's top fell by 0.5 eV, which made it the fastest. Both searches share their potentials and their rules for sites, so they can miss the same path.", "Outside the rates, energies are electronic ones, extrapolated to no smearing, with no zero-point, thermal or entropy terms and no spin–orbit coupling. They hold for this slab and coverage, and the slab's size wasn't varied for this case.", "The face is one ideal slab, without steps, defects or impurities other than any that its description names, and it carries one such molecule in each cell.", "These are calculated steps on ideal slabs, and no forecast of whether or where a film grows, even where the methods agree. A rule that we built on such steps called 22 of 50 published cases of selective deposition rightly (44%), where always saying “no selectivity” gets 25.", "The SiOCH slab may not be in its lowest form. "], "doubts": ["This is one patch of 1.5 nm² of one glass, whose sites differ from each other and from other patches'. It has strained small rings, and hollows about 5 Å deep. Its methyls are all on top, where a real low-k film also has them inside, and often pores."], "binding": {"value": {"quantity": "adsorption energy, which is negative where it binds. With its sign turned it's the barrier to desorption, if none lies in the way of adsorption", "eV": {"r²SCAN+rVV10": -0.58, "HSE06-D3(BJ)": -0.67, "optB88-vdW": -0.66, "rev-vdW-DF2": -0.44, "ωB97M-V": -0.61}, "agreement": "The slab's 5 methods with dispersion agree on the sign, and span 0.23 eV, or 40% of r²SCAN+rVV10's value."}, "relaxed_poses_above_the_lowest_in_r²SCAN+rVV10_eV": "0.00, 0.00, 0.00, 0.07, 0.07, 0.07, 0.07. These are the relaxations' own energies, before any search for a lower magnetic state.", "held_by": "1 bond between its Sn and the face's O and 1 hydrogen bond between its Cl and the face's H", "shortest_distances_Å": {"its Sn to the face's O": 2.49, "its Cl to the face's H": 2.45}, "states": {"the surface alone": {"bonded_neighbours_Å": {"O106": "H107 0.96, Si71 1.62", "H107": "O106 0.96"}, "bader_charges_e": {"O106": -1.43, "H107": 0.61}, "gap_eV": {"r²SCAN+rVV10": 6.29, "HSE06-D3(BJ)": 7.33}, "band_edges_from_the_vacuum_eV": {"r²SCAN+rVV10": {"highest_filled": -7.73, "lowest_empty": -1.43}, "HSE06-D3(BJ)": {"highest_filled": -8.57, "lowest_empty": -1.24}}, "dipole_e_Å": -0.13}, "the free molecule": {"bonded_neighbours_Å": {"Sn110": "Cl114 2.30, Cl112 2.30, Cl113 2.30, Cl111 2.30"}, "bader_charges_e": {"Sn110": 2.08}, "homo_lumo_gap_eV": {"r²SCAN+rVV10": 4.75, "HSE06-D3(BJ)": 5.72}}, "the bound molecule": {"bonded_neighbours_Å": {"O106": "H107 0.97, Si71 1.65, Sn110 2.49", "H107": "O106 0.97", "Sn110": "Cl114 2.30, Cl113 2.31, Cl111 2.33, Cl112 2.33, O106 2.49"}, "bader_charges_e": {"O106": -1.45, "H107": 0.62, "Sn110": 2.13, "sum over the atoms from the gas": -0.02}, "gap_eV": {"r²SCAN+rVV10": 4.29, "HSE06-D3(BJ)": 5.27}, "dipole_e_Å": -0.46}}, "vibrations": {"method": "r²SCAN+rVV10, harmonic, with imaginary wavenumbers written as negative", "moving_atoms": "HCl4OSn", "zero_point_energy_less_the_reactants_eV": 0.03, "wavenumbers_per_cm": [3726, 1016, 698, 397, 377, 366, 356, 343, 326, 240, 140, 131, 130, 105, 102, 70, 54, 46, 35, 21, 14]}, "positions_Å": "Si71 10.06 12.77 14.49; O106 10.84 13.00 15.93; H107 10.36 13.59 16.53; Sn110 12.88 12.67 17.32; Cl111 14.74 12.44 18.70; Cl112 11.53 14.07 18.62; Cl113 13.82 13.71 15.49; Cl114 12.12 10.50 17.18"}, "reactions": [{"sort": "exchange of its Cl with the face's O–H", "equation": "O–H* + SnCl₄ → O–SnCl₃* + HCl", "reacting_bonds": {"where_the_path's_search_began": "at an OH bonded to one Si, with that group's own hydrogen", "bonds_to_form": ["H107–Cl111", "Sn110–O106"], "bonds_to_break": ["O106–H107"], "bonds_free_to_break_or_stay": ["Sn110–Cl111"]}, "outcome": "One saddle was found on the path.", "values": [{"quantity": "barrier, from the bound molecule to the highest saddle", "eV": {"r²SCAN+rVV10": 0.79, "HSE06-D3(BJ)": 0.84, "optB88-vdW": 0.77, "rev-vdW-DF2": 0.72, "ωB97M-V": 0.96}, "agreement": "The slab's 5 methods with dispersion span 0.24 eV, or 30% of r²SCAN+rVV10's value."}, {"quantity": "energy of the highest saddle, from the reactants apart", "eV": {"r²SCAN+rVV10": 0.21, "HSE06-D3(BJ)": 0.17, "optB88-vdW": 0.11, "rev-vdW-DF2": 0.28, "ωB97M-V": 0.35}, "agreement": "The slab's 5 methods with dispersion agree on the sign, and span 0.24 eV, or 114% of r²SCAN+rVV10's value."}, {"quantity": "reaction energy with all the products on the surface, from the reactants apart", "eV": {"r²SCAN+rVV10": -0.03, "HSE06-D3(BJ)": -0.15, "optB88-vdW": -0.19, "rev-vdW-DF2": 0.02, "ωB97M-V": -0.07}, "agreement": "The slab's 5 methods with dispersion lie on both sides of zero, and span 0.21 eV."}, {"quantity": "reaction energy with the by-product in the gas, from the reactants apart", "eV": {"r²SCAN+rVV10": 0.29, "HSE06-D3(BJ)": 0.19, "optB88-vdW": 0.19, "rev-vdW-DF2": 0.31, "ωB97M-V": 0.24}, "agreement": "The slab's 5 methods with dispersion agree on the sign, and span 0.12 eV, or 41% of r²SCAN+rVV10's value."}, {"quantity": "desorption energy of the by-product, which includes the surface's relaxation afterwards, with no barrier searched for", "eV": {"r²SCAN+rVV10": 0.32, "HSE06-D3(BJ)": 0.35, "optB88-vdW": 0.39, "rev-vdW-DF2": 0.29, "ωB97M-V": 0.31}, "agreement": "The slab's 5 methods with dispersion agree on the sign, and span 0.10 eV, or 31% of r²SCAN+rVV10's value."}], "states": [{"state": "the path's start", "is": "a minimum", "energy_eV": -0.52, "lengths_Å": {"H107–Cl111": 3.42, "Sn110–O106": 2.53, "O106–H107": 0.97, "Sn110–Cl111": 2.3}, "bonded_neighbours_Å": {"O106": "H107 0.97, Si71 1.65, Sn110 2.53", "H107": "O106 0.97", "Sn110": "Cl111 2.30, Cl113 2.31, Cl114 2.32, Cl112 2.33, O106 2.53", "Cl111": "Sn110 2.30"}, "bader_charges_e": {"O106": -1.44, "H107": 0.61, "Sn110": 2.13, "Cl111": -0.52, "sum over the atoms from the gas": -0.02}, "gap_eV": {"r²SCAN+rVV10": 4.28, "HSE06-D3(BJ)": 5.25}, "dipole_e_Å": -0.59}, {"state": "the saddle", "is": "a saddle", "energy_eV": 0.21, "lengths_Å": {"H107–Cl111": 1.47, "Sn110–O106": 2.02, "O106–H107": 1.31, "Sn110–Cl111": 2.83}, "angles_deg": {"O106–H107–Cl111": 148, "Sn110–Cl111–H107": 58, "H107–O106–Sn110": 90, "Cl111–Sn110–O106": 64}, "imaginary_wavenumber_per_cm": 418, "bonded_neighbours_Å": {"O106": "Si71 1.65, Sn110 2.02", "H107": "Cl111 1.47", "Sn110": "O106 2.02, Cl114 2.29, Cl112 2.29, Cl113 2.32, Cl111 2.83", "Cl111": "H107 1.47, Sn110 2.83"}, "bader_charges_e": {"O106": -1.45, "H107": 0.51, "Sn110": 2.2, "Cl111": -0.54}, "gap_eV": {"r²SCAN+rVV10": 4.03, "HSE06-D3(BJ)": 5.07}, "dipole_e_Å": -0.37}, {"state": "the path's end", "is": "a minimum", "energy_eV": -0.03, "lengths_Å": {"H107–Cl111": 1.29, "Sn110–O106": 1.94, "O106–H107": 1.94, "Sn110–Cl111": 3.92}, "bonded_neighbours_Å": {"O106": "Si71 1.63, Sn110 1.94", "H107": "Cl111 1.29", "Sn110": "O106 1.94, Cl114 2.28, Cl112 2.29, Cl113 2.30", "Cl111": "H107 1.29"}, "bader_charges_e": {"O106": -1.48, "H107": 0.34, "Sn110": 2.21, "Cl111": -0.36}, "gap_eV": {"r²SCAN+rVV10": 4.02, "HSE06-D3(BJ)": 5.1}, "dipole_e_Å": -0.15}, {"state": "the surface after the step", "is": "a minimum", "lengths_Å": {"Sn110–O106": 1.92}, "bonded_neighbours_Å": {"O106": "Si71 1.62, Sn110 1.92", "Sn110": "O106 1.92, Cl114 2.29, Cl112 2.29, Cl113 2.30"}, "bader_charges_e": {"O106": -1.47, "Sn110": 2.21}, "gap_eV": {"r²SCAN+rVV10": 4.11, "HSE06-D3(BJ)": 5.26}, "band_edges_from_the_vacuum_eV": {"r²SCAN+rVV10": {"highest_filled": -7.76, "lowest_empty": -3.65}, "HSE06-D3(BJ)": {"highest_filled": -8.6, "lowest_empty": -3.34}}, "dipole_e_Å": -0.15}, {"state": "the leaving gas", "is": "a molecule of HCl", "lengths_Å": {"H107–Cl111": 1.28}, "bonded_neighbours_Å": {"H107": "Cl111 1.28", "Cl111": "H107 1.28"}, "bader_charges_e": {"H107": 0.29, "Cl111": -0.29}, "homo_lumo_gap_eV": {"r²SCAN+rVV10": 7.77, "HSE06-D3(BJ)": 8.29}}], "vibrations_at_its_top": {"method": "r²SCAN+rVV10, harmonic, with imaginary wavenumbers written as negative", "moving_atoms": "HCl4OSn", "zero_point_energy_less_the_reactants_eV": -0.11, "wavenumbers_per_cm": [1424, 867, 813, 649, 405, 377, 362, 316, 268, 170, 138, 123, 113, 107, 73, 71, 36, 21, 17, 12, -366]}, "positions_Å": {"the saddle": "Si71 10.31 0.71 14.45; O106 11.31 0.96 15.72; H107 12.56 1.35 15.62; Sn110 11.67 0.33 17.61; Cl111 13.88 1.46 16.25; Cl112 11.84 2.06 19.10; Cl113 9.53 -0.49 17.97; Cl114 12.97 -1.54 17.87", "the surface after the step": "Si71 10.33 0.71 14.48; O106 11.27 0.91 15.78; Sn110 11.30 0.28 17.59; Cl112 11.85 2.08 18.90; Cl113 9.22 -0.51 18.19; Cl114 12.88 -1.37 17.74"}}], "rates": {"about": "Rates are by transition-state theory, from each named method's energies on r²SCAN+rVV10's structures, with a value for each temperature. The spread is the range of the methods' logarithms. rev-vdW-DF2 and optB88-vdW are close kin, so their agreement shows little. Gases are ideal, with their translation, rigid rotation, symmetry number and spin. Calculated vibrations are r²SCAN+rVV10's harmonic ones, of the whole molecule and of the surface's light atoms that it engages. A small imaginary one counts as real, and any under 50 cm⁻¹ is raised to that. Every site is taken to cover 0.2 nm², to match the calculated one, to ignore its neighbours and to trap each molecule that strikes it while it's empty. Desorption follows from that by detailed balance. “At once” marks a constant over kT/h, about 10¹³ s⁻¹, where this theory fails and no spread is given. A reaction's rate is how fast an unreacted site is converted for good, if that were its only reaction. A product can fall back until its by-product leaves, or until a further step uses it up, which is assumed to take a second. Only the time that a site spends unreacted is counted, so a rate can exceed that step's. The rate includes the wait for a molecule, so it can't exceed the collisions, and methods that all reach that limit may still differ on the barrier. Tunnelling, other conformers and a weakly bound molecule's free gliding are left out, so the spread isn't the whole error. These are single steps on an ideal face, and not rates of growth.", "celsius": [150, 250, 350, 450], "gas_pressure_Pa": 10, "log10_collisions_with_a_site_per_second": [4.2, 4.2, 4.1, 4.1], "the_whole_molecule": {"vibrations": "calculated", "entropy_of_adsorption_J_per_mol_K_at_250_C_and_1_bar": -170, "desorption": {"log10_prefactor_per_second_at_250_C": 16.8, "arrhenius_activation_energy_eV_at_250_C": {"r²SCAN+rVV10": 0.47, "optB88-vdW": 0.54, "HSE06-D3(BJ)": 0.55, "ωB97M-V": 0.5}, "log10_rate_constant_per_second": {"r²SCAN+rVV10": [11.2, 12.3, 13.0, "at once"], "rev-vdW-DF2": [12.9, "at once", "at once", "at once"], "optB88-vdW": [10.3, 11.6, 12.4, 13.0], "HSE06-D3(BJ)": [10.2, 11.5, 12.3, 12.9], "ωB97M-V": [10.8, 12.0, 12.8, "at once"], "spread": [2.7, null, null, null]}}, "log10_share_of_sites_taken_if_it_did_not_react": {"r²SCAN+rVV10": [-7.0, -8.1, -8.9, -9.4], "rev-vdW-DF2": [-8.7, -9.5, -10.0, -10.4], "optB88-vdW": [-6.1, -7.4, -8.3, -8.9], "HSE06-D3(BJ)": [-6.0, -7.3, -8.2, -8.8], "ωB97M-V": [-6.6, -7.9, -8.6, -9.2], "spread": [2.7, 2.2, 1.8, 1.6]}}, "reactions": [{"equation": "O–H* + SnCl₄ → O–SnCl₃* + HCl", "vibrations": "calculated", "over_its_transition_state_from_the_bound_molecule": {"log10_prefactor_per_second_at_250_C": 12.5, "arrhenius_activation_energy_eV_at_250_C": {"r²SCAN+rVV10": 0.66, "rev-vdW-DF2": 0.58, "optB88-vdW": 0.63, "HSE06-D3(BJ)": 0.7, "ωB97M-V": 0.82}, "log10_rate_constant_per_second": {"r²SCAN+rVV10": [4.7, 6.2, 7.2, 7.9], "rev-vdW-DF2": [5.6, 6.9, 7.8, 8.4], "optB88-vdW": [5.0, 6.4, 7.4, 8.1], "HSE06-D3(BJ)": [4.2, 5.8, 6.8, 7.6], "ωB97M-V": [2.7, 4.6, 5.9, 6.8], "spread": [2.9, 2.3, 1.9, 1.6]}}, "log10_reverse_rate_constant_per_second": {"r²SCAN+rVV10": [9.3, 9.7, 10.0, 10.2], "rev-vdW-DF2": [9.1, 9.5, 9.8, 10.0], "optB88-vdW": [8.6, 9.1, 9.5, 9.7], "HSE06-D3(BJ)": [8.3, 8.9, 9.3, 9.6], "ωB97M-V": [7.2, 8.0, 8.6, 9.0], "spread": [2.1, 1.7, 1.4, 1.2]}, "desorption_of_its_by_product": {"log10_prefactor_per_second_at_250_C": 14.4, "arrhenius_activation_energy_eV_at_250_C": {"r²SCAN+rVV10": 0.24, "rev-vdW-DF2": 0.21, "optB88-vdW": 0.3, "HSE06-D3(BJ)": 0.26, "ωB97M-V": 0.23}, "log10_rate_constant_per_second": {"r²SCAN+rVV10": [11.6, 12.1, 12.5, 12.7], "rev-vdW-DF2": [11.9, 12.4, 12.8, 13.0], "optB88-vdW": [10.8, 11.5, 12.0, 12.3], "HSE06-D3(BJ)": [11.3, 11.9, 12.3, 12.6], "ωB97M-V": [11.7, 12.3, 12.6, 12.8], "spread": [1.1, 0.9, 0.8, 0.7]}}, "log10_chance_that_a_colliding_molecule_reacts_before_it_leaves": {"r²SCAN+rVV10": [-6.5, -6.1, -5.8, -5.5], "rev-vdW-DF2": [-7.3, -6.8, -6.4, -6.0], "optB88-vdW": [-5.3, -5.1, -5.0, -4.8], "HSE06-D3(BJ)": [-6.0, -5.7, -5.5, -5.3], "ωB97M-V": [-8.1, -7.4, -6.9, -6.5], "spread": [2.8, 2.3, 1.9, 1.7]}, "log10_rate_per_site_per_second": {"r²SCAN+rVV10": [-2.3, -1.9, -1.7, -1.5], "rev-vdW-DF2": [-3.1, -2.6, -2.2, -2.0], "optB88-vdW": [-1.1, -1.0, -0.9, -0.8], "HSE06-D3(BJ)": [-1.8, -1.6, -1.3, -1.2], "ωB97M-V": [-3.9, -3.3, -2.8, -2.4], "spread": [2.8, 2.3, 1.9, 1.6]}}]}, "run_times": ["placing of the adsorbate's starts, by geometry alone: 3 s on 4 vCPUs (AMD EPYC).", "relaxations with a learned potential, and not DFT, 2 runs (114 atoms): 1 to 33 s each on one shared H100.", "anneals by molecular dynamics, and relaxations with a learned potential, and not DFT, 2 runs (112 to 114 atoms): 33 to 57 s each on one shared H100.", "search for poses with the learned potential PET-MAD-S 1.6.0 and D3 (114 atoms): 1,493 s on 16 vCPUs (AMD EPYC).", "r²SCAN+rVV10 relaxation, with the learned potential PET-MAD choosing the steps, 11 runs (109 to 114 atoms): 37 to 302 s each on 16 vCPUs (AMD EPYC, Intel Xeon).", "r²SCAN+rVV10 single point, with a search for lower electronic states, 8 runs (109 to 114 atoms): 43 to 123 s each on 16 vCPUs (AMD EPYC, Intel Xeon).", "r²SCAN+rVV10 relaxation of a molecule in the DFT code, with the learned potential PET-MAD choosing the steps, 2 runs (2 to 5 atoms): 23 to 45 s each on 8 vCPUs (AMD EPYC, Intel Xeon).", "r²SCAN+rVV10 single point of a molecule in the DFT code, with a search for lower electronic states, 2 runs (2 to 5 atoms): 30 to 43 s each on 8 vCPUs (AMD EPYC, Intel Xeon).", "search for the step's paths with the learned potential PET-MAD and D3(BJ) (114 atoms): 5,304 s on 16 vCPUs (AMD EPYC).", "first guesses at the step's saddles with the learned potential PET-MAD and D3(BJ) (114 atoms): 478 s on 16 vCPUs (AMD EPYC).", "searches for saddles and their ends with a learned potential, and not DFT, 3 runs (114 atoms): 18 to 82 s each on one shared H100.", "turning groups about their bonds, with no energies: 3 s on 4 vCPUs (AMD EPYC).", "checks of the proposed structures with the learned potential PET-MAD and D3(BJ) (114 atoms): 124 s on 8 vCPUs (Intel Xeon).", "r²SCAN+rVV10 search for saddles and their ends in the DFT code, with the learned potential PET-MAD choosing the steps (114 atoms): 940 s on 32 vCPUs (AMD EPYC).", "rev-vdW-DF2 single point of a molecule in the DFT code, with a search for lower electronic states, 2 runs (2 to 5 atoms): 35 to 49 s each on 8 vCPUs (Intel Xeon).", "optB88-vdW single point of a molecule in the DFT code, with a search for lower electronic states, 2 runs (2 to 5 atoms): 35 to 54 s each on 8 vCPUs (Intel Xeon).", "HSE06-D3(BJ) single point of a molecule in the DFT code, with a search for lower electronic states, 2 runs (2 to 5 atoms): 34 to 63 s each on 8 vCPUs (Intel Xeon).", "ωB97M-V single point of a molecule in the DFT code, with a search for lower electronic states, 2 runs (2 to 5 atoms): 94 to 151 s each on 8 vCPUs (Intel Xeon).", "rev-vdW-DF2 single point, with a search for lower electronic states, 2 runs (109 to 114 atoms): 36 to 53 s each on 16 vCPUs (AMD EPYC, Intel Xeon).", "optB88-vdW single point, with a search for lower electronic states, 2 runs (109 to 114 atoms): 33 to 71 s each on 16 vCPUs (AMD EPYC).", "HSE06-D3(BJ) single point, with a search for lower electronic states (109 atoms): 15 s on one H200.", "ωB97M-V single point, with a search for lower electronic states (109 atoms): 31 s on one H200.", "rev-vdW-DF2 single points on 4 structures in the DFT code, with a search for lower electronic states (114 atoms): 220 s on 16 vCPUs (AMD EPYC).", "optB88-vdW single points on 4 structures in the DFT code, with a search for lower electronic states (114 atoms): 755 s on 16 vCPUs (Intel Xeon).", "HSE06-D3(BJ) single points on 4 structures in the DFT code, with a search for lower electronic states (114 atoms): 949 s on 16 vCPUs (AMD EPYC).", "ωB97M-V single points on 4 structures in the DFT code, with a search for lower electronic states (114 atoms): 2,290 s on 16 vCPUs (AMD EPYC).", "r²SCAN+rVV10 force constants by finite differences in the DFT code, 5 runs (109 to 114 atoms): 136 to 924 s each on 16 vCPUs (AMD EPYC, Intel Xeon).", "r²SCAN+rVV10 force constants by finite differences in the DFT code, 2 runs (2 to 5 atoms): 42 to 278 s each on 8 vCPUs (AMD EPYC, Intel Xeon).", "HSE06-D3(BJ) single point, with a search for lower electronic states (114 atoms): 230 s on 16 vCPUs (AMD EPYC).", "ωB97M-V single point, with a search for lower electronic states (114 atoms): 1,680 s on 16 vCPUs (Intel Xeon)."]}